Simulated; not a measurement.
{"formula": "ZrOF2", "space_group": "Pca2_1", "property": "effective masses", "method": {"name": "r²SCAN+rVV10 without spin–orbit coupling or phonons, as the bare bands' conductivity masses, averaged over each edge's carriers at 300 K", "program": "The DFT code and BoltzTraP2 26.3.1"}, "notes": ["The layers lie in the ac plane.", "A carrier's mass is the harmonic mean over directions.", "The distance to the next band is the least at one k-point, among the states within 0.1 eV of the edge.", "Values are capped at 50 mₑ. A heavier mass is only rough, and the interpolation's noise can make it far too light.", "Coordinates of k are in the reciprocal axes of the conventional cell.", "The remaining notes are on the crystal's structure and ground state.", "The gap of a halide in r²SCAN+rVV10 is typically 25 to 35% too narrow, by our tests."], "caution": "Some of these results are doubtful; see the notes after them.", "values": {"electron_mass_mₑ": 4.0, "electron_masses_by_direction_mₑ": {"along c": 1.8, "along a": 8.0, "along b": 18}, "electron_mass_within_layers_mₑ": 2.9, "electron_density_of_states_mass_mₑ": 11, "effective_density_of_conduction_states_at_300_K_per_cm3": 8.8e+20, "conduction_bottom_at": "near k = (0.16, 0.02, 0.37)", "distance_to_the_next_conduction_band_eV": 0.0, "hole_mass_mₑ": 2.7, "hole_masses_by_direction_mₑ": {"along a": 1.8, "along c": 1.9, "along b": "over 50"}, "hole_mass_within_layers_mₑ": 1.8, "hole_density_of_states_mass_mₑ": 4.5, "effective_density_of_valence_states_at_300_K_per_cm3": 2.4e+20, "valence_top_at": "Γ", "distance_to_the_next_valence_band_eV": 0.05}, "structure": {"cell": {"a": 5.267, "b": 7.444, "c": 4.997}, "sites": [["Zr", "4a", 0.0247, 0.1815, 0], ["O", "4a", 0.1449, 0.0388, 0.3427], ["F", "4a", 0.1831, 0.3361, 0.6978], ["F", "4a", 0.2063, 0.7037, 0.7941]], "relaxed_in": "r²SCAN+rVV10", "starting_structure": "a calculated one from the Open Quantum Materials Database"}, "ground_state": {"method": "r²SCAN+rVV10", "program": "dft", "energy_above_hull_meV_per_atom": 52, "magnetic_order": "none"}, "notes_on_the_results": {"notes": ["Holes, whose edge lies at Γ: 1.76 mₑ along a, 1.89 along c and 830 along b, with a harmonic mean of 2.73. Within the layers the mass runs from 1.76 mₑ along a to 1.89 along c, with a harmonic mean of 1.82. Their density-of-states mass, with all bands and valleys, is 4.52 mₑ. At the edge's own wavevector, the next band lies 0.12 eV lower. Among the states within 0.1 eV of the edge, that vertical distance falls to about 0.05 eV."], "on_the_method": {"known_error": "We have no test on bands as narrow as its electrons', whose masses depend strongly on the functional, and whose real carriers often hop as small polarons, while in our tests the holes' masses of nine semiconductors were 13% off HSE06's."}}, "run_times": {"this_property": ["r²SCAN+rVV10 single point with band energies, 6 runs (16 atoms, 75 k-points): from 10 s (bands at 60 k-points) to 23 s (bands at 320 k-points) on 16 vCPUs (AMD EPYC), summing to 1.7 min.", "r²SCAN+rVV10 single point with band energies (16 atoms, 75 k-points, bands at 1 k-point): 9 s on 4 vCPUs (AMD EPYC).", "BoltzTraP2, band interpolation and Boltzmann transport (16 atoms, 6 bands, 802 irreducible k-points): 39 s on 4 vCPUs (AMD EPYC).", "Together these used 31 vCPU-minutes."]}}